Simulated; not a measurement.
{"formula": "Sr2Eu2As2O", "space_group": "I4/mmm", "property": "band gap", "method": {"name": "HSE06, without phonons or spin–orbit coupling", "program": "our DFT code", "known_error": "In our tests on three rock-salt chalcogenides of divalent europium, HSE06's gap was 1 to 1.5 eV narrower than the measured one, and we have no test on its other compounds."}, "notes": ["The least direct gap is taken within one spin.", "With divalent europium this gap depends on the code: VASP's is usually about 0.3 eV narrower than our DFT code's.", "HSE06 with spin–orbit coupling isn't set up here for magnets.", "Coordinates of k are in the reciprocal axes of the conventional cell.", "The remaining notes are on the crystal's structure and ground state.", "r²SCAN can make the volume of a compound of divalent Eu 5% too small."], "caution": "The crystal's structure or ground state is in some doubt; see the notes after the results.", "values": {"band_gap_eV": 0.55, "gap_type": "indirect", "valence_top_at": "Γ", "conduction_bottom_at": "zone-boundary point k = (0, 0, 1)", "least_direct_gap_eV": 0.64, "least_direct_gap_at": "zone-boundary point k = (0, 0, 1)", "band_gap_with_spin_orbit_eV": null}, "structure": {"cell": {"a": 4.755, "c": 16.149}, "sites": [["Sr", "4e", 0, 0, 0.1727], ["Eu", "4c", 0, 0.5, 0], ["As", "4e", 0, 0, 0.3668], ["O", "2a", 0, 0, 0]], "relaxed_in": "r²SCAN+rVV10", "starting_structure": "a calculated one from the Open Quantum Materials Database"}, "ground_state": {"method": "r²SCAN+rVV10", "program": "our DFT code", "energy_above_hull_meV_per_atom": 0, "band_gap_eV": 0.0, "magnetic_order": "ferromagnetic", "kind_of_order_is_decided_in_this_method": false}, "notes_on_the_results": {"notes": ["Both edges belong to the majority spin.", "The structure was relaxed as a metal's, since r²SCAN+rVV10 leaves it no gap.", "The remaining notes are on the crystal's structure and ground state.", "The magnetic order is undecided, since the lowest states are too close to rank with confidence.", "r²SCAN puts europium's filled 4f states too high, which often closes a gap, and then makes its magnetic order unreliable. In that functional the crystal's electrons nearly fill whole bands, so the real one may well be a semiconductor.", "r²SCAN+rVV10 can choose the wrong magnetic order in a metal."]}, "run_times": {"this_property": ["Our DFT code, HSE06 single point with band energies, 3 runs (7 atoms, 147 k-points, spin-polarised): from 28 s (bands at 6 k-points) to 71 s (bands at 3 k-points) on 16 vCPUs, summing to 2.2 min.", "Our DFT code, PBEsol+U single point, 2 runs (7 atoms, 3×3×3 k-mesh, spin-polarised): 9 to 11 s each on 4 vCPUs (Intel Xeon).", "Our DFT code, PBEsol+U search for the lowest filling of the orbitals (7 atoms, 3×3×3 k-mesh, spin-polarised, light settings): 13 s on 4 vCPUs (Intel Xeon).", "Together these used 37 vCPU-minutes."]}}